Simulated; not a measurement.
{"formula": "FeVO4", "space_group": "Pnc2", "property": "electric field gradients and quadrupole couplings", "method": {"name": "r²SCAN+U (U = 2.5 eV on Fe and 1 eV on V)", "program": "dft", "known_error": "In our tests on 74 crystals, none a known magnet or with a U, 83 quadrupole couplings lay typically 10% from the measured ones, but small ones can be far off, and in four salts with nearly degenerate d orbitals Fe's Mössbauer splittings were mostly 1.6 to 3 times too large."}, "notes": ["The gradients are for atoms at rest. Vzz is the tensor's principal value of largest size. A coupling is the size of eQVzz/h, for the isotope's tabulated quadrupole moment Q (Stone, IAEA, INDC(NDS)-0833, 2021). A site's number counts its element's sites in the structure's order.", "The gradients are those of the magnetic state, whose order, uneven filling of the orbitals or slight distortion can give a site a gradient or an asymmetry that the structure's symmetry forbids. Where it makes a site's atoms differ, the largest is given. An NQR line leaves out the hyperfine field of that order, which would split it.", "The remaining notes are on the crystal's structure and ground state.", "In our tests on oxides, the gap in r²SCAN with a U missed measured ones by 0.5 eV on average, and was about as often too wide as too narrow.", "r²SCAN+U can choose the wrong magnetic order, or give one to a crystal that really has none."], "caution": "Some of these results are doubtful; see the notes after them.", "values": {"sites": {"Fe": {"Vzz_1e21_V_per_m2": -2.31, "asymmetry": 0.11}, "V": {"Vzz_1e21_V_per_m2": -6.29, "asymmetry": 0.91, "Vzz_axis": "at 89° to its shortest bond (to O)", "isotope": "51V", "quadrupole_coupling_size_MHz": 7.9, "highest_NQR_line_MHz": 1.54}, "O1": {"Vzz_1e21_V_per_m2": -5.67, "asymmetry": 0.61, "isotope": "17O", "quadrupole_coupling_size_MHz": 3.51, "highest_NQR_line_MHz": 0.99}, "O2": {"Vzz_1e21_V_per_m2": -3.08, "asymmetry": 0.86, "isotope": "17O", "quadrupole_coupling_size_MHz": 1.91, "highest_NQR_line_MHz": 0.516}}}, "structure": {"cell": {"a": 4.815, "b": 4.469, "c": 5.604}, "sites": [["Fe", "2a", 0, 0, 0], ["V", "2b", 0.5, 0, 0.3571], ["O", "4c", 0.1881, 0.2143, 0.2801], ["O", "4c", 0.3429, 0.7465, 0.5428]], "relaxed_in": "r²SCAN+U (U = 2.5 eV on Fe and 1 eV on V)", "starting_structure": "a calculated one from the Open Quantum Materials Database"}, "ground_state": {"method": "r²SCAN+U", "program": "dft", "energy_above_hull_meV_per_atom": 33, "magnetic_order": "antiferromagnetic"}, "notes_on_the_results": {"notes": ["By Löwdin's projections, V's d orbitals hold 3.14 electrons, and dxy + dx²−y² − (dxz + dyz)/2 − dz² is −0.04, with z along the axis of Vzz. These counts move charge from anions to cations, so they compare only between sites with like neighbours, and to about 0.03 electron. A positive imbalance makes Vzz more positive, but uneven p orbitals, which aren't counted, often outweigh it.", "Where the asymmetry is near 1, Vzz's sign and axis say little.", "The remaining notes are on the crystal's structure and ground state.", "Another structure of this formula, a measured one (COD 1525160) in space group P-1, lies 33 meV per atom below the crystal."]}, "run_times": {"this_property": ["r²SCAN+U single point with electric field gradients (12 atoms, 300 k-points, spin-polarised): 35 s on 16 vCPUs (AMD EPYC).", "r²SCAN+U single point (12 atoms, 300 k-points, spin-polarised): 41 s on 16 vCPUs (AMD EPYC).", "Together these used 20 vCPU-minutes."]}}